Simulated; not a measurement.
{"material": "Li(110) on Ni₂Si(101) (Co₂Si structure)", "family": "metal films on ceramics with which they would react", "design": {"metal": "Li(110)", "substrate": "Ni2Si(101)"}, "interface": "Li(110) on Ni₂Si(101) (Co₂Si structure)", "metal_structure": "bcc", "model": "A clean film on a clean face, at 0 K. It is strained to a common cell with at least six of its atoms to a layer, and never to a smaller one or a multiple of that, even where the two lattices match, so it usually meets the face at many different sites. The work of adhesion is the work to part them, or twice the metal's surface energy if that is less. The contact angle follows from it by the Young–Dupré equation.", "method": "r²SCAN+rVV10 with PAW at 450 eV, in the DFT code. The learned potential PET-MAD searched for the face's reconstruction and the film's placing, and DFT relaxed the lowest that it found, with the ceramic's lower half held and the film's outer layers rigid. There is no dipole correction. The metal's surface energy is for the film's own strain, by r²SCAN+rVV10, with its own PAW datasets and a smooth cutoff centred on 300 eV. The crystal was strained in the plane as the film is, and its planes' spacing was relaxed. A slab of eight such planes, with one cell in the plane and so no room to reconstruct, was relaxed, and counted from that crystal. With no strain that method gives 0.54 J/m², against 0.55 at 450 eV in the DFT code. Each material's crystal, the ceramic's surface energy and an insulator's band edges were calculated once beforehand, and aren't among this design's timed runs. The crystals and edges are from the DFT code, and a surface energy whose method isn't given above is from the DFT code.", "check_against_measurements": {"summary": "This method failed its check. On 45 pairs that would react, changes in the work of adhesion were 1.3 J/m² from those of liquid drops, mostly read at second hand, where 0.45 was allowed and predicting none gives 0.94. Under half of the large changes had the right sign. The drops' works were divided by 0.78, for temperature. A real drop lies on the products of its reaction, while this film lies on the unreacted crystal. The angle was not scored, and the height and any barrier are unchecked.", "properties": {}}, "caution": "Some of these results are doubtful; see the notes after them.", "work_of_adhesion_J_per_m2": 1.21, "work_to_part_J_per_m2": 2.55, "work_to_part_before_sides_relax_J_per_m2": 2.8, "work_to_part_by_PET_MAD_J_per_m2": 2.31, "given_back_as_sides_relax_J_per_m2": {"film": 0.21, "ceramic": 0.04}, "contact_angle_degrees": 0, "metal_surface_energy_J_per_m2": 0.6, "ceramic_surface_energy_mean_of_both_faces_J_per_m2": 2.36, "first_layer_above_highest_ceramic_atom_angstrom": 1.59, "first_layer_to_nearest_ceramic_atom": {"Li–Si": {"least_angstrom": 2.57, "mean_angstrom": 2.77, "film_atoms": 8, "film_atoms_near_the_least": 6, "near_means_within_angstrom": 0.35}, "Li–Ni": {"least_angstrom": 2.48, "mean_angstrom": 2.53, "film_atoms": 8, "film_atoms_near_the_least": 8, "near_means_within_angstrom": 0.35}}, "in_the_top_angstrom_of_a_cell_of_the_bare_face": "2 Si and 3 Ni", "area_angstrom2": 63.1, "film_principal_strains": [-0.0124, -0.0637], "angle_as_laid_between_film_shortest_in_plane_bond_and_face_shortest_repeat_degrees": 21.1, "k_mesh": [4, 3, 1], "crystals": ["Ni₂Si is indexed in Pnma, with a = 4.908 Å, b = 3.693 Å, c = 6.997 Å, as DFT relaxed it. It started from the Crystallography Open Database's entry 2310985, which PET-MAD relaxed first."], "structure_relaxed_by_PET_MAD": {"cell_angstrom": [[0.0, 7.386, 0.0], [-8.547, 0.0, 0.0], [0.0, 0.0, 31.33]], "elements": ["Si", "Si", "Ni", "Ni", "Ni", "Ni", "Ni", "Ni", "Si", "Si", "Ni", "Ni", "Ni", "Ni", "Si", "Si", "Ni", "Ni", "Ni", "Ni", "Ni", "Ni", "Si", "Si", "Si", "Si", "Ni", "Ni", "Ni", "Ni", "Ni", "Ni", "Si", "Si", "Ni", "Ni", "Ni", "Ni", "Si", "Si", "Ni", "Ni", "Ni", "Ni", "Ni", "Ni", "Si", "Si", "Si", "Si", "Ni", "Ni", "Ni", "Ni", "Ni", "Ni", "Si", "Si", "Ni", "Ni", "Ni", "Ni", "Si", "Si", "Ni", "Ni", "Ni", "Ni", "Ni", "Ni", "Si", "Si", "Li", "Li", "Li", "Li", "Li", "Li", "Li", "Li", "Li", "Li", "Li", "Li", "Li", "Li", "Li", "Li", "Li", "Li", "Li", "Li", "Li", "Li", "Li", "Li", "Li", "Li", "Li", "Li", "Li", "Li", "Li", "Li"], "positions_angstrom": [[-4.565, 0.921, 5.5], [-4.565, 4.615, 5.5], [-2.954, 2.768, 5.728], [-2.954, 6.461, 5.728], [-6.806, 0.922, 6.047], [-6.806, 4.615, 6.047], [-0.358, 2.768, 5.968], [-0.358, 6.461, 5.968], [-1.615, 0.921, 5.98], [-1.615, 4.614, 5.98], [-5.164, 2.768, 6.659], [-5.164, 6.461, 6.659], [-3.466, 0.922, 7.516], [-3.466, 4.615, 7.516], [-7.253, 2.769, 7.457], [-7.253, 6.462, 7.457], [-0.068, 0.922, 7.761], [-0.068, 4.616, 7.761], [-1.872, 2.77, 7.993], [-1.872, 6.463, 7.993], [-5.942, 0.923, 8.396], [-5.942, 4.616, 8.396], [-4.159, 2.769, 8.668], [-4.159, 6.462, 8.668], [-1.65, 0.923, 9.381], [-1.65, 4.616, 9.381], [-8.43, 2.77, 9.55], [-8.43, 6.463, 9.55], [-3.958, 0.923, 10.061], [-3.958, 4.616, 10.061], [-5.89, 2.77, 10.109], [-5.89, 6.463, 10.109], [-7.248, 0.923, 10.306], [-7.248, 4.616, 10.306], [-2.325, 2.77, 10.574], [-2.325, 6.463, 10.574], [-0.704, 0.924, 11.461], [-0.704, 4.617, 11.46], [-4.29, 2.77, 11.784], [-4.291, 6.461, 11.782], [-5.656, 0.924, 11.966], [-5.659, 4.614, 11.947], [-7.593, 2.773, 11.966], [-7.594, 6.463, 11.966], [-3.08, 0.92, 12.432], [-3.082, 4.615, 12.443], [-1.338, 2.778, 12.692], [-1.343, 6.456, 12.692], [-7.493, 0.929, 13.346], [-7.479, 4.615, 13.353], [-5.703, 2.785, 13.675], [-5.704, 6.445, 13.668], [-1.216, 0.924, 14.062], [-1.225, 4.616, 14.111], [-3.064, 2.776, 14.206], [-3.07, 6.448, 14.21], [-4.396, 0.917, 14.474], [-4.396, 4.613, 14.555], [-8.118, 2.78, 14.567], [-8.116, 6.46, 14.55], [-6.458, 0.929, 15.37], [-6.457, 4.62, 15.408], [-1.496, 2.781, 15.937], [-1.477, 6.456, 15.92], [-2.769, 0.912, 16.052], [-2.798, 4.623, 16.146], [-4.777, 2.702, 16.013], [-4.814, 6.512, 16.011], [-0.135, 0.94, 16.317], [-0.161, 4.615, 16.415], [-7.021, 2.792, 16.638], [-7.07, 6.468, 16.622], [-8.989, 14.379, 18.385], [-10.316, 11.987, 18.424], [-11.773, 9.683, 18.076], [-11.893, 14.176, 18.018], [-13.47, 11.934, 17.667], [-14.423, 8.286, 17.989], [-15.898, 12.139, 18.534], [-8.802, 9.753, 18.402], [-7.714, 7.558, 20.929], [-8.791, 12.127, 21.03], [-9.938, 9.42, 20.965], [-10.839, 14.04, 20.917], [-12.029, 11.353, 20.824], [-12.95, 8.535, 20.906], [-14.067, 13.249, 20.714], [-15.144, 10.293, 20.688], [-9.306, 14.519, 23.373], [-10.374, 11.749, 23.373], [-11.442, 8.979, 23.373], [-12.51, 13.596, 23.373], [-13.579, 10.826, 23.373], [-14.647, 8.056, 23.373], [-15.716, 12.673, 23.373], [-8.237, 9.903, 23.373], [-7.703, 7.594, 25.83], [-8.771, 12.211, 25.83], [-9.84, 9.441, 25.83], [-10.908, 14.058, 25.83], [-11.976, 11.288, 25.83], [-13.045, 8.518, 25.83], [-14.113, 13.134, 25.83], [-15.181, 10.364, 25.83]]}, "structure_relaxed_by_DFT": {"cell_angstrom": [[0.0, 7.386, 0.0], [-8.547, 0.0, 0.0], [0.0, 0.0, 31.33]], "elements": ["Si", "Si", "Ni", "Ni", "Ni", "Ni", "Ni", "Ni", "Si", "Si", "Ni", "Ni", "Ni", "Ni", "Si", "Si", "Ni", "Ni", "Ni", "Ni", "Ni", "Ni", "Si", "Si", "Si", "Si", "Ni", "Ni", "Ni", "Ni", "Ni", "Ni", "Si", "Si", "Ni", "Ni", "Ni", "Ni", "Si", "Si", "Ni", "Ni", "Ni", "Ni", "Ni", "Ni", "Si", "Si", "Si", "Si", "Ni", "Ni", "Ni", "Ni", "Ni", "Ni", "Si", "Si", "Ni", "Ni", "Ni", "Ni", "Si", "Si", "Ni", "Ni", "Ni", "Ni", "Ni", "Ni", "Si", "Si", "Li", "Li", "Li", "Li", "Li", "Li", "Li", "Li", "Li", "Li", "Li", "Li", "Li", "Li", "Li", "Li", "Li", "Li", "Li", "Li", "Li", "Li", "Li", "Li", "Li", "Li", "Li", "Li", "Li", "Li", "Li", "Li"], "positions_angstrom": [[-4.565, 0.921, 5.5], [-4.565, 4.615, 5.5], [-2.954, 2.768, 5.728], [-2.954, 6.461, 5.728], [-6.806, 0.922, 6.047], [-6.806, 4.615, 6.047], [-0.358, 2.768, 5.968], [-0.358, 6.461, 5.968], [-1.615, 0.921, 5.98], [-1.615, 4.614, 5.98], [-5.164, 2.768, 6.659], [-5.164, 6.461, 6.659], [-3.466, 0.922, 7.516], [-3.466, 4.615, 7.516], [-7.253, 2.769, 7.457], [-7.253, 6.462, 7.457], [-0.068, 0.922, 7.761], [-0.068, 4.616, 7.761], [-1.872, 2.77, 7.993], [-1.872, 6.463, 7.993], [-5.942, 0.923, 8.396], [-5.942, 4.616, 8.396], [-4.159, 2.769, 8.668], [-4.159, 6.462, 8.668], [-1.65, 0.923, 9.381], [-1.65, 4.616, 9.381], [-8.43, 2.77, 9.55], [-8.43, 6.463, 9.55], [-3.958, 0.923, 10.061], [-3.958, 4.616, 10.061], [-5.89, 2.77, 10.109], [-5.89, 6.463, 10.109], [-7.248, 0.923, 10.306], [-7.248, 4.616, 10.306], [-2.325, 2.77, 10.574], [-2.325, 6.463, 10.574], [-0.707, 0.923, 11.447], [-0.712, 4.617, 11.452], [-4.295, 2.771, 11.731], [-4.295, 6.46, 11.731], [-5.659, 0.923, 11.937], [-5.662, 4.615, 11.923], [-7.612, 2.775, 11.978], [-7.613, 6.46, 11.976], [-3.108, 0.922, 12.457], [-3.117, 4.614, 12.475], [-1.366, 2.774, 12.659], [-1.367, 6.459, 12.66], [-7.428, 0.926, 13.352], [-7.407, 4.618, 13.364], [-5.645, 2.783, 13.638], [-5.646, 6.451, 13.636], [-1.158, 0.924, 14.03], [-1.159, 4.617, 14.064], [-3.015, 2.777, 14.216], [-3.024, 6.449, 14.213], [-4.354, 0.919, 14.501], [-4.367, 4.612, 14.574], [-8.085, 2.779, 14.536], [-8.086, 6.459, 14.53], [-6.426, 0.928, 15.354], [-6.431, 4.623, 15.404], [-1.443, 2.776, 15.916], [-1.444, 6.454, 15.9], [-2.722, 0.914, 16.052], [-2.756, 4.613, 16.129], [-4.76, 2.708, 15.991], [-4.779, 6.51, 15.996], [-0.096, 0.932, 16.312], [-0.142, 4.621, 16.409], [-7.01, 2.786, 16.587], [-7.034, 6.469, 16.585], [-8.957, 14.336, 18.368], [-10.299, 11.977, 18.407], [-11.76, 9.695, 18.044], [-11.871, 14.204, 18.028], [-13.414, 11.936, 17.664], [-14.49, 8.307, 18.04], [-15.829, 12.099, 18.49], [-8.775, 9.737, 18.404], [-7.706, 7.583, 20.917], [-8.78, 12.138, 20.97], [-9.928, 9.416, 20.957], [-10.84, 14.032, 20.921], [-12.011, 11.348, 20.796], [-12.934, 8.53, 20.872], [-14.078, 13.249, 20.711], [-15.129, 10.314, 20.778], [-9.307, 14.518, 23.357], [-10.375, 11.748, 23.357], [-11.443, 8.978, 23.357], [-12.512, 13.595, 23.357], [-13.58, 10.825, 23.357], [-14.648, 8.055, 23.357], [-15.717, 12.672, 23.357], [-8.238, 9.902, 23.357], [-7.704, 7.594, 25.813], [-8.772, 12.21, 25.813], [-9.841, 9.44, 25.813], [-10.909, 14.057, 25.813], [-11.978, 11.287, 25.813], [-13.046, 8.517, 25.813], [-14.114, 13.133, 25.813], [-15.182, 10.364, 25.813]]}, "work_of_adhesion_is_capped": "The calculated work to part is larger than the metal's own work of cohesion, so the work of adhesion is the latter. The work to part is the interface's, and a margin of under about 0.1 J/m² doesn't settle which would break first.", "notes_on_the_results": {"warnings": ["The first layer's atoms have moved sideways against one another by 0.6 Å in rms, so that layer has turned or rearranged under the rest of the film, and the results are for that structure. In PET-MAD this placing takes 2.31 J/m² to part, against a median of 2.25 for all 16.", "To fit the cell, the film's area is reduced by over 5%. The metal's surface energy is that strained film's. The comparison with measurements used unstrained ones, so it doesn't test this one.", "The work to part, the contact angle and any cap on the work of adhesion are the strained film's too. A thick film or a drop would shed the strain, and its values would need a less strained cell.", "By PET-MAD's energies of known phases, these two would react, by 0.09 eV an atom. This is their contact before any new phase has grown."]}, "run_times": ["search of a film's placings with PET-MAD (104 atoms): 88 s on 16 vCPUs (AMD EPYC).", "r²SCAN+rVV10 relaxation of a slab, 5 runs (32 to 104 atoms): 22 to 364 s each on 16 vCPUs (Intel Xeon).", "r²SCAN+rVV10 relaxation of a metal's crystal and slab, 2 runs (1 to 8 atoms): 15 to 19 s each on 16 vCPUs (Intel Xeon)."]}